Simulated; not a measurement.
{"formula": "GeO2", "space_group": "P4_2/mnm", "property": "a dopant's or impurity's charge states, levels and formation energy", "of": {"defect": "interstitial Ar"}, "series": ["Guests between the atoms in GeO2 (P4_2/mnm)", "Ar between the atoms in different crystals"], "results": {"r²SCAN": {"method": {"name": "r²SCAN supercell at one k-point, searched from several starting structures in PBEsol, corrected for its size, and set against HSE06's band edges, with the energies of the states that are stable or nearly so from a larger supercell of 234 atoms", "program": "VASP 6.6.1 for the supercells and the alignment of the band edges, and our DFT code for the host's permittivities, gap in HSE06 and competing phases, with our own scripts for the search, the relaxations and the size correction", "known_error": "As it's run here, against 10 measured levels of interstitials (all in Si or Ge), this method was 0.08 eV off on average, or 7% of the gap (18% at worst), where guessing mid-gap is 27% off. Any that it didn't find in the gap (2) count as at its edge. That passed our mark. The tests of the method as it's run here weren't blind: the calculation, and our rules for which values count, were refined after results on those cases had been seen, though nothing was fitted to them. Formation energies were checked only for 8 interstitial 3d metals in Si, and were 0.43 eV (16%) from measured ones on average, and mostly too low.", "formation_energies": "They are VASP's, all lowered by 0.49 eV, which is our DFT code's difference from it on single points at a charge of +2, each with its own elements. That is because VASP's PAW files here are lighter. At a charge of 0 the shifted energy still lies about 0.32 eV below our DFT code's. The codes' difference can change with the guest's valence and bonds, so at another charge most of that shift may not apply."}, "values": {"host_band_gap_in_HSE06_eV": 3.76, "stable_charges": [2, 0], "transition_levels": [{"charges": "+2/0", "above_valence_band_eV": 1.98, "below_conduction_band_eV": 1.77}], "formation_energy_with_fermi_level_at_valence_band_top_eV": {"+2": 7.38, "+1": 9.78, "0": 11.35}, "formation_energy_with_fermi_level_in_mid_gap_eV": 11.14, "growth_for_these_energies": {"favours_the_defect": "most", "chemical_potentials_from_elements_at_0_K_eV": {"Ar": 0.0}, "in_equilibrium_with": ["elemental Ar"]}, "further_charges_may_be_stable": true}, "bader_charges": {"method": "Bader's partition of r²SCAN's density in our DFT code, on VASP's structures and spins, in units of e. They are usually much smaller than formal charges.", "by_the_cell's_charge": {"+2": {"guest": 0.0, "nearest_neighbours": [{"element": "Ge", "count": 3, "mean_charge": 2.56, "in_the_perfect_crystal": 2.61}, {"element": "O", "count": 7, "mean_charge": -1.19, "in_the_perfect_crystal": -1.3}]}, "0": {"guest": -0.09, "nearest_neighbours": [{"element": "Ge", "count": 4, "mean_charge": 2.54, "in_the_perfect_crystal": 2.61}, {"element": "O", "count": 8, "mean_charge": -1.26, "in_the_perfect_crystal": -1.3}]}}}, "second_code": {"method": "Our DFT code repeated the stable states in r²SCAN as single points on VASP's structures and spins, with its own PAW files and its own energies of the elements. It then searched each for a lower electronic state, with the spin free and the atoms held. The structures, the band edges, any change in a larger supercell and any hydrogen-like estimate are taken from the first calculation, so those aren't checked.", "levels_above_valence_band": {"(+2/0)": {"VASP_eV": 1.98, "dft_eV": 2.14, "difference_as_percent_of_the_gap": 4.2}}, "formation_energy_from_the_elements_in_mid_gap": {"dft_eV": 11.14, "difference_as_percent": -4.2}, "search_by_charge": {"+2": "It found no state more than 0.05 eV lower.", "0": "It found no state more than 0.05 eV lower."}}}, "HSE06": {"method": {"name": "HSE06 supercell at one k-point, with the atoms relaxed from where r²SCAN left them after a search in PBEsol, and corrected for its size, with r²SCAN's changes of energy in a larger supercell of 234 atoms", "program": "Our DFT code, after the semilocal runs in VASP 6.6.1, with our own scripts for the search, the relaxations and the size correction", "known_error": "As it's run here, against 9 measured levels of interstitials (all in Si or Ge), this method was 0.13 eV off on average, or 12% of the gap (28% at worst), where guessing mid-gap is 26% off. Any that it didn't find in the gap (2) count as at its edge. That missed our pass mark, since it lacked over a fifth of the levels. It gave no value for 1 more. The tests of the method as it's run here weren't blind: the calculation, and our rules for which values count, were refined after results on those cases had been seen, though nothing was fitted to them."}, "values": {"host_band_gap_eV": 3.78, "stable_charges": [2, 0], "transition_levels": [{"charges": "+2/0", "above_valence_band_eV": 2.2, "below_conduction_band_eV": 1.58}], "further_charges_may_be_stable": true}}, "DD-RSH-CAM": {"method": {"name": "DD-RSH-CAM supercell at one k-point, with the atoms relaxed from where r²SCAN left them after a search in PBEsol, and corrected for its size, with r²SCAN's changes of energy in a larger supercell of 234 atoms", "program": "Our DFT code, after the semilocal runs in VASP 6.6.1, with our own scripts for the search, the relaxations and the size correction", "known_error": "As it's run here, against 9 measured levels of interstitials (all in Si or Ge), this method was 0.23 eV off on average, or 20% of the gap (54% at worst), and mostly too high, where guessing mid-gap is 26% off. Any that it didn't find in the gap (2) count as at its edge. That missed our pass mark, since it lacked over a fifth of the levels. It gave no value for 1 more. The tests of the method as it's run here weren't blind: the calculation, and our rules for which values count, were refined after results on those cases had been seen, though nothing was fitted to them."}, "values": {"host_band_gap_eV": 5.19, "stable_charges": [2, 0], "transition_levels": [{"charges": "+2/0", "above_valence_band_eV": 3.35, "below_conduction_band_eV": 1.84}], "further_charges_may_be_stable": true}}}, "formation_energy_from_the_elements_in_mid_gap": {"about": "The guest comes from its element at 0 K, and any atom that it replaces returns to its own, so no compound limits their chemical potentials. The Fermi level is in the middle of HSE06's gap, and each method has its own lowest charge there. The elements have r²SCAN's structures and magnetic orders in each method, but for weak moments and moves worth under 0.05 eV, and any change that r²SCAN found in a larger supercell is added in each. Unless it's noted otherwise, the r²SCAN and rev-vdW-DF2 values are VASP's, shifted by our DFT code's difference from it on single points in r²SCAN. The HSE06 value comes from the same code and supercells as its levels, with no dispersion forces. The rev-vdW-DF2 value comes from single points in VASP on r²SCAN's structures and spins, at each charge within 0.5 eV of the lowest in r²SCAN. HSE06's and rev-vdW-DF2's formation energies haven't been checked against measurements. The charge in mid-gap is +2 in r²SCAN, +2 in HSE06, 0 in rev-vdW-DF2. The shift of VASP's values is 0.49 eV downwards.", "r²SCAN": {"program": "VASP, shifted towards our DFT code", "charge": 2, "energy_eV": 11.14}, "HSE06": {"program": "our DFT code", "charge": 2, "energy_eV": 11.13, "by_charge_with_fermi_level_at_valence_band_top_eV": {"+2": 7.35, "0": 11.74}}, "rev-vdW-DF2": {"program": "VASP, shifted towards our DFT code", "charge": 0, "energy_eV": 10.59}, "agreement": {"on_the_sign": "they agree", "spread_eV": 0.55, "spread_as_percent_of_the_mean_size": 5}}, "explaining_quantities": {"about": "These are for the first supercell, and the charges that came out stable, except those whose energy is only an estimate. Each functional relaxes from the last one's structure, and stops once it's predicted to gain under 8 meV more (16 in r²SCAN, after its first step), so distances may be a few hundredths of an Å off its own minimum, or still the last one's. One k-point can split bonds that should be equal, by as much as 6% for a soft centre in a narrow gap, and so a splitting of that size doesn't show a real distortion. A guest's move off its site may be false too. Orbitals are Kohn–Sham ones at the supercell's one k-point, which misses the band edges, and count from that functional's own valence-band top with no correction for the cell's charge, so they aren't transition levels. The nearest atoms needn't all be bonded.", "host_band_edges_on_r²SCAN's_structure_with_the_mean_potentials_aligned": {"r²SCAN": {"valence_band_top_eV": 0.0, "conduction_band_bottom_eV": 2.48}, "HSE06": {"valence_band_top_eV": -0.94, "conduction_band_bottom_eV": 2.82}}, "host_static_permittivity_in_r²SCAN_principal_values": [10.5, 14.3, 14.3], "r²SCAN": {"moments_and_shares": "within VASP's atomic spheres", "by_charge": {"+2": {"nearest_atoms_Å": {"Ge": [2.25, 2.28, 2.44], "O": [2.48, 2.54, 2.57, 2.6, 2.61, 2.61, 2.69]}, "largest_move_of_a_host_atom_Å": 2.34, "the_cell's_moment_μB": 0, "highest_filled_orbital": {"eV": -0.21, "percent_on_the_guest": 1}, "lowest_empty_orbital": {"eV": 3.37, "percent_on_the_guest": 1}}, "0": {"nearest_atoms_Å": {"O": [2.23, 2.23, 2.23, 2.23, 2.63, 2.64, 2.64, 2.64], "Ge": [2.46, 2.47, 2.47, 2.47]}, "largest_move_of_a_host_atom_Å": 0.5, "the_cell's_moment_μB": 0, "highest_filled_orbital": {"eV": 0.31, "percent_on_the_guest": 21}, "lowest_empty_orbital": {"eV": 3.47, "percent_on_the_guest": 0}}}}, "HSE06": {"moments_and_shares": "Hirshfeld's and Voronoi's, in our DFT code", "by_charge": {"+2": {"nearest_atoms_Å": {"Ge": [2.26, 2.28, 2.45], "O": [2.46, 2.54, 2.57, 2.6, 2.63, 2.63, 2.68, 2.8]}, "largest_move_of_a_host_atom_Å": 2.31, "the_cell's_moment_μB": 0, "highest_filled_orbital": {"eV": -0.04, "percent_on_the_guest": 3}, "lowest_empty_orbital": {"eV": 4.73, "percent_on_the_guest": 2}}, "0": {"nearest_atoms_Å": {"O": [2.24, 2.24, 2.24, 2.24, 2.64, 2.64, 2.65, 2.65], "Ge": [2.5, 2.5, 2.51, 2.51]}, "largest_move_of_a_host_atom_Å": 0.51, "the_cell's_moment_μB": 0, "highest_filled_orbital": {"eV": 0.42, "percent_on_the_guest": 18}, "lowest_empty_orbital": {"eV": 4.86, "percent_on_the_guest": 0}}}}, "DD-RSH-CAM": {"moments_and_shares": "Hirshfeld's and Voronoi's, in our DFT code", "by_charge": {"+2": {"nearest_atoms_Å": {"Ge": [2.26, 2.28, 2.46], "O": [2.46, 2.53, 2.58, 2.6, 2.63, 2.64, 2.68, 2.8]}, "largest_move_of_a_host_atom_Å": 2.31, "the_cell's_moment_μB": 0, "highest_filled_orbital": {"eV": 0.04, "percent_on_the_guest": 3}, "lowest_empty_orbital": {"eV": 6.26, "percent_on_the_guest": 2}}, "0": {"nearest_atoms_Å": {"O": [2.24, 2.24, 2.24, 2.24, 2.65, 2.65, 2.66, 2.66], "Ge": [2.53, 2.53, 2.53, 2.54]}, "largest_move_of_a_host_atom_Å": 0.51, "the_cell's_moment_μB": 0, "highest_filled_orbital": {"eV": 0.59, "percent_on_the_guest": 20}, "lowest_empty_orbital": {"eV": 6.41, "percent_on_the_guest": 0}}}}}, "structure": {"host": {"relaxed_in": "r²SCAN", "relaxed_by": "our DFT code", "cell": {"a": 4.412, "c": 2.87}, "sites": [["Ge", "2a", 0, 0, 0], ["O", "4f", 0.3061, 0.3061, 0]], "starting_structure": "a measured one from the Crystallography Open Database"}, "defect_in_r²SCAN": {"supercell_vectors_Å": [[0.0, 8.823, -5.74], [8.823, 0.0, -5.74], [-8.823, 0.0, -5.74]], "the_16_nearest_atoms_from_the_guest_by_charge_Å": {"+2": [["Ge", -1.77, -1.38, -0.06], ["Ge", 0.93, 1.31, 1.61], ["Ge", 1.08, 1.52, -1.56], ["O", -0.4, 0.83, -2.3], ["O", -0.69, -2.04, 1.36], ["O", 2.14, -0.15, 1.41], ["O", 2.12, -0.11, -1.51], ["O", 1.66, 2.01, 0.05], ["O", -0.69, -2.05, -1.47], ["O", -2.31, -0.28, 1.35], ["O", -0.05, 0.26, 2.81], ["O", 1.56, -2.36, -0.06], ["O", -2.39, -0.38, -1.49], ["O", -0.55, 2.44, 1.4], ["O", -0.44, 2.69, -1.4], ["Ge", 2.98, -1.06, -0.06]], "0": [["O", 1.73, 1.16, 0.78], ["O", -1.17, 1.72, -0.79], ["O", -1.72, -1.18, 0.78], ["O", 1.16, -1.73, -0.78], ["Ge", -0.04, 2.36, 0.71], ["Ge", -2.36, -0.05, -0.72], ["Ge", 2.36, 0.03, -0.72], ["Ge", 0.04, -2.37, 0.71], ["O", -0.85, 1.34, 2.1], ["O", 0.85, -1.35, 2.1], ["O", 1.34, 0.84, -2.11], ["O", -1.34, -0.86, -2.11], ["Ge", -2.25, -0.06, 2.15], ["Ge", 2.25, 0.05, 2.15], ["Ge", -0.06, 2.24, -2.16], ["Ge", 0.05, -2.26, -2.16]]}}}, "notes": {"on all the methods": ["Where this defect is positive, the Ar atom itself probably stays neutral, and the carriers lie mostly on the host's atoms, so those levels aren't Ar's own. It wasn't tested whether the same distortion would hold them without the Ar, and no barrier to it was calculated.", "Charges from +2 to −2 were calculated, in a supercell of 96 atoms whose images lie 10.5 Å apart. There, at one mean-value k-point, away from Γ, VASP relaxed 104 defect structures with PBEsol, and then, with r²SCAN, the best at each charge that the defect held. A relaxation stops, often at its first step in the second functional, once it is predicted to gain under 4 meV more in the first or 8 meV in the second (16 after its first step), and that gain is counted. One that runs out of steps may have up to 50 meV left. The size correction (after Kumagai and Oba) uses a static permittivity of 10.5 to 14.3 by axis. Of the structures in PBEsol, 64 began from random places, at charges of +2, +1 and 0. An earlier best structure at each such charge was also relaxed further in PBEsol, towards a tolerance of 0.2 meV. Where PBEsol left other forms near the best there, the lowest few were relaxed in r²SCAN too. Next, six in PBEsol began from the best structure of a nearby charge. Last, at +2, twelve in PBEsol began with two of the host's O atoms joined, which led to a lower state at a charge of +2. That stage, with its finds carried to nearby charges, lowered the first supercell's own state by 0.88 eV at +2.", "The search didn't go past a charge of +2, at which two O are bonded to each other. Such a state can often take a further hole, so a higher charge may be stable.", "Only its likeliest places and some random ones were calculated, so a lower one may have been missed.", "A guest that takes a host atom's site, and leaves that atom between the others, can count as this defect too, but the search often misses such forms. The values aren't compared with those of the two as separate defects, which may cost less.", "At a charge of +2 it has in effect taken one O's site in the first supercell, so the atom without a site is the host's.", "Only the nearest neighbours are listed, so longer bonds may be left out.", "Every value leaves out spin–orbit coupling, which in r²SCAN hardly changes the host's gap.", "The host was relaxed with its symmetry kept. On a coarser k-mesh that both codes took, VASP's gap with the supercell's PAW files differs from our DFT code's in HSE06 by −0.042 eV (−1.1%), and in DD-RSH-CAM by −0.134 eV (−2.6%). The conduction-band bottom is set by our DFT code's gap, so depths below it from VASP's cells would change by as much against VASP's own.", "DD-RSH-CAM's share of exact exchange comes from the electronic permittivity in r²SCAN, and wasn't made self-consistent. Fitted to the screening in the random-phase approximation on r²SCAN's bands, its inverse range is 1.53 Å⁻¹.", "The search can still miss a lower structure. In 91 settled defects of a random sample, twelve further random starting structures at each charge that they held lowered the least energy at some Fermi level by over 0.1 eV in 11, in r²SCAN's first supercell. The median of those falls was 0.4 eV (17% of the gap), and the largest 1.9 eV. Counting unstable charges too, 27 of 424 states fell by over 0.1 eV. This record's search had one more round than was tested there, and how often that still misses a structure wasn't measured.", "To scale any error here, 0.1 eV is 2.7% of this crystal's gap in HSE06. The tests and other runs of ours that the methods' notes cite mostly used earlier builds of the programs."], "on r²SCAN": ["Aligned by the mean electrostatic potential, HSE06's valence-band top lies 0.94 eV below r²SCAN's, and its conduction-band bottom 0.34 eV above r²SCAN's, whose gap is 2.48 eV with the supercell's settings. Unless it is said below, a deep level stays put while those edges move, so its depth changes by that edge's shift.", "With r²SCAN, VASP also relaxed the states that are stable or nearly so in a larger supercell, of 234 atoms whose images lie 13.5 Å apart, and corrected them likewise. That changed their energies by −0.37 eV at +2, −0.18 eV at +1 and −0.19 eV at 0. The results include those changes, while the structures and the relaxation that follows a capture are the first cell's. Any other charge takes the change of the nearest one that was repeated. Counting from the valence-band top, the first cell alone gave (+2/0) at 1.89 eV. A still larger cell might move the formation energy by up to as much again, either way.", "The level (+2/0) takes more than one electron at once (negative U), and there the charge +1 lies 0.42 eV higher.", "At a charge of 0, it has 8 O at 2.23 to 2.64 Å and 4 Ge at 2.47 Å. At a charge of +2, it has 3 Ge at 2.25 to 2.44 Å and 7 O at 2.48 to 2.69 Å, and one O atom has moved 2.3 Å away from it, and two O have formed a bond of 1.46 Å.", "At a charge of +1 the defect can capture an electron from the conduction-band bottom, which frees 2.19 eV. Its luminescence isn't settled, since in one parabola the forces would account for under half of the relaxation within the cell (as where a bond forms or breaks, or more rarely where one k-point sets the two states' unlike orientations apart in energy). The atoms then move, by 5.6 amu^½ Å in mass-weighted distance. Any error in HSE06's gap passes into these energies. This capture is at the level (+1/0), 1.57 eV above the valence-band top and 2.19 eV below the conduction-band bottom. That isn't among the levels above, since the state at a charge of +1 misses being stable by 0.42 eV where it comes nearest. In that state, with one unpaired electron and 89% of the atoms' spin on two O and one Ar, it has 6 O at 2.06 to 2.36 Å and 2 Ge at 2.46 Å.", "HSE06 often makes so wide a gap too narrow, by a few tenths of an eV or, in the widest, by over 2 eV, so levels may lie further from one edge or both than is given, and one just inside the true gap may be missed. The edges' error also passes into the formation energies of charged states, and of those with a shallow or localised carrier.", "At a charge of +2, some of the holes are in a bond between the host's own O atoms. In r²SCAN the lowest such bond that we found in the perfect crystal, calculated likewise, has its own level (+2/0) 0.73 eV below the valence-band top. To move two of the defect's holes into one far away would cost 5.43 eV at +2.", "The chemical potentials rest on energies at 0 K in r²SCAN, by our DFT code, of the elements, the host and any competing phases, each relaxed within its symmetry and searched for lower magnetic states in small cells. Those phases were picked from lists of known and predicted crystals by earlier calculations and learned potentials' estimates, so one may have been missed. Unmeasured cells that seem to be only the host with a little of the guest weren't counted.", "Between the charges +2 and 0 this Ar's Bader charge changes by only 0.09 e, so the carriers that make that difference probably lie mostly on the host's atoms."], "on HSE06": ["Our DFT code then relaxed the perfect cell and three of the defect's structures in HSE06, on the same lattice. The perfect cell's atoms moved by up to 0.01 Å, which gained 0.04 eV, and the defect's structures were given the same moves beforehand. The valence-band top and the gap of 3.78 eV are HSE06's by our DFT code for the crystal's own cell, whose atoms were relaxed likewise, but on a k-mesh and with its symmetry kept. That widened the gap by 0.02 eV.", "At each structure's end our DFT code searched for a lower electronic state, with the net spin free. The atoms were held in that search, so it can miss a state that is lower only once they have moved. For the states that count it found none more than 0.03 eV lower.", "With r²SCAN, VASP also relaxed the states that are stable or nearly so in a larger supercell, of 234 atoms whose images lie 13.5 Å apart, and corrected them likewise. That changed their energies by −0.37 eV at +2, −0.18 eV at +1 and −0.19 eV at 0. HSE06 wasn't run in that cell, and its energies at those charges are given the same changes. Any other charge takes the change of the nearest one that was repeated.", "As the Fermi level rises through the gap, the defect's charge goes from +2 to 0. (+2/0) lies 2.20 eV above the valence-band top and 1.58 eV below the conduction-band bottom. It takes more than one electron at once (negative U), and there the charge +1 lies 0.76 eV higher. No negative state was found to be stable in the gap.", "Counting from the valence-band top, the study from r²SCAN's energies, in HSE06's gap of 3.76 eV on r²SCAN's structure, has (+2/0) at 1.98 eV.", "At a charge of 0, it has 8 O at 2.24 to 2.65 Å and 4 Ge at 2.50 Å. At a charge of +2, it has 3 Ge at 2.26 to 2.45 Å and 7 O at 2.46 to 2.68 Å, and one O atom has moved 2.3 Å away from it, and two O have formed a bond of 1.39 Å.", "The defect's own relaxation in HSE06 gained 0.11 eV at +2, 0.08 eV at +1 and 0.10 eV at 0.", "HSE06 often makes so wide a gap too narrow, by a few tenths of an eV or, in the widest, by over 2 eV, so levels may lie further from one edge or both than is given, and one just inside the true gap may be missed.", "At a charge of +2, some of the holes are in a bond between the host's own O atoms. In HSE06 the lowest such bond that we found in the perfect crystal, calculated likewise, has its own level (+2/0) 0.55 eV below the valence-band top. To move two of the defect's holes into one far away would cost 5.49 eV at +2."], "on DD-RSH-CAM": ["Our DFT code then relaxed the perfect cell and three of the defect's structures in DD-RSH-CAM, on the same lattice. The perfect cell's atoms moved by up to 0.01 Å, which gained 0.12 eV, and the defect's structures were given the same moves beforehand. The valence-band top and the gap of 5.19 eV are DD-RSH-CAM's by our DFT code for the crystal's own cell, whose atoms were relaxed likewise, but on a k-mesh and with its symmetry kept. That widened the gap by 0.04 eV. DD-RSH-CAM's share of exact exchange falls from 100% at short range to 25% at long range, which is the inverse of the crystal's electronic permittivity, and is half way between at 0.3 Å.", "At each structure's end our DFT code searched for a lower electronic state, with the net spin free. The atoms were held in that search, so it can miss a state that is lower only once they have moved. For the states that count it found none more than 0.03 eV lower.", "With r²SCAN, VASP also relaxed the states that are stable or nearly so in a larger supercell, of 234 atoms whose images lie 13.5 Å apart, and corrected them likewise. That changed their energies by −0.37 eV at +2, −0.18 eV at +1 and −0.19 eV at 0. DD-RSH-CAM wasn't run in that cell, and its energies at those charges are given the same changes. Any other charge takes the change of the nearest one that was repeated.", "As the Fermi level rises through the gap, the defect's charge goes from +2 to 0. (+2/0) lies 3.35 eV above the valence-band top and 1.84 eV below the conduction-band bottom. It takes more than one electron at once (negative U), and there the charge +1 lies 0.71 eV higher. No negative state was found to be stable in the gap.", "Counting from the valence-band top, the study from r²SCAN's energies, in HSE06's gap of 3.8 eV, has (+2/0) at 1.98 eV. That puts (+2/0) 1.77 eV below HSE06's conduction-band bottom.", "At a charge of 0, it has 8 O at 2.24 to 2.66 Å and 4 Ge at 2.53 Å. At a charge of +2, it has 3 Ge at 2.26 to 2.46 Å and 7 O at 2.46 to 2.68 Å, and one O atom has moved 2.3 Å away from it, and two O have formed a bond of 1.37 Å.", "The defect's own relaxation in DD-RSH-CAM gained 0.22 eV at +2, 0.43 eV at +1 and 0.26 eV at 0.", "In our tests on oxides of Zn, Cd or main-group metals, DD-RSH-CAM's gap was usually wider than the measured one, in nine of them by 0.7 eV on average. So this gap may be too wide, and levels may lie nearer one edge or both than is given.", "At a charge of +2, some of the holes are in a bond between the host's own O atoms. In DD-RSH-CAM the lowest such bond that we found in the perfect crystal, calculated likewise, has its own level (+2/0) 0.50 eV above the valence-band top. To move two of the defect's holes into one far away would cost 5.70 eV at +2."]}, "run_times": ["HSE06 single point, with a search for lower states, in our DFT code (96 atoms): 311 s on 8 vCPUs (AMD EPYC).", "HSE06 relaxation, with a search for lower states, in our DFT code, 4 runs (96 to 97 atoms): 208 to 2,394 s each on 8 vCPUs (AMD EPYC, Intel Xeon).", "HSE06 band edges of the host in our DFT code (6 atoms): 5 s on 16 vCPUs (AMD EPYC).", "HSE06 relaxation of the host's own cell in our DFT code (6 atoms): 18 s on 8 vCPUs (AMD EPYC).", "HSE06 band edges of the host in our DFT code (6 atoms): 11 s on 8 vCPUs (AMD EPYC).", "DD-RSH-CAM single point, with a search for lower states, in our DFT code (96 atoms): 430 s on 8 vCPUs (AMD EPYC).", "DD-RSH-CAM relaxation, with a search for lower states, in our DFT code, 4 runs (96 to 97 atoms): 293 to 2,928 s each on 8 vCPUs (AMD EPYC, Intel Xeon).", "DD-RSH-CAM band edges of the host in our DFT code (6 atoms): 8 s on 16 vCPUs (AMD EPYC).", "DD-RSH-CAM relaxation of the host's own cell in our DFT code (6 atoms): 23 s on 8 vCPUs (AMD EPYC).", "DD-RSH-CAM band edges of the host in our DFT code (6 atoms): 26 s on 8 vCPUs (AMD EPYC).", "HSE06 single point of a reference in our DFT code (1 atoms): 6 s on 8 vCPUs (AMD EPYC).", "r²SCAN single point, with a search for lower states, in our DFT code, 3 runs (96 to 97 atoms): 43 to 52 s each on 8 vCPUs (AMD EPYC).", "r²SCAN single point of a reference in our DFT code (1 atoms): 6 s on 8 vCPUs (Intel Xeon)."]}